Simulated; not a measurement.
{"formula": "CoRhAl2", "space_group": "P4/mmm", "property": "optical response and colour of a metal", "method": {"name": "r²SCAN", "program": "dft", "known_error": "In our tests on 21 metals, its reflectance near 633 nm missed the measured one by 4 percentage points in the median, but by 19 to 28 in copper, TiN and AuAl₂, and in an earlier test by 38 in VN."}, "notes": ["The spectrum is that of independent particles, without local fields or spin–orbit coupling. The free electrons' damping isn't calculated, but taken as 0.1 eV. The transitions between bands are smeared by 0.1 eV, and their lifetimes, which would smooth peaks and dips, are left out.", "A reflectance is a flat surface's at normal incidence, and the colour is that of its mirror reflection in daylight. They and ε are means over polarisations. The film is free-standing and has that mean ε, and the sunlight is AM1.5G. The sphere is far smaller than the wavelength, and a value for a range is a mean over photon energy.", "These are the figures of the magnetic order that is given, and can change much with that order. The plasma energy and colour can be far off if the moments are false.", "The lowest plasmon is taken as the first energy at which ε₁ rises through zero with an ε₂ under 2, or under 5 if that zero is sharp. The strongest peak of energy loss can lie far higher. Over 8 eV ε₁ often grazes zero, so the plasmon can be many eV wide, and another zero could have counted. Its energy hasn't been tested against measurement.", "The remaining notes are on the crystal's structure and ground state.", "r²SCAN puts the magnetic metals Cr, Fe and Co too low in energy beside many of their compounds, so one that has been made can seem unstable, most of all where that element is among its competing phases.", "r²SCAN can give a metal moments that are too large, or that the real one lacks, and can choose the wrong order."], "caution": "The crystal's structure or ground state is in some doubt; see the notes after the results.", "structure": {"cell": {"a": 4.151, "c": 2.9}, "sites": [["Co", "1a", 0, 0, 0], ["Rh", "1c", 0.5, 0.5, 0], ["Al", "2e", 0, 0.5, 0.5]], "relaxed_in": "r²SCAN", "starting_structure": "a calculated one from the Alexandria database"}, "values": {"unscreened_plasma_energy_of_free_electrons_eV": 4.57, "least_unscreened_plasma_energy_over_polarisations_eV": 4.13, "polarisation_of_plasmon_and_onset": "across c", "lowest_plasmon_eV": 20.26, "interband_onset_eV": null, "reflectance_percent": {"450 nm": 48, "550 nm": 51, "633 nm": 51, "650 nm": 51}, "permittivity_at_633_nm": {"ε1": 1.5, "ε2": 18}, "interband_ε2": {"0.5 eV": 30, "0.75 eV": 20, "1 eV": 21, "1.25 eV": 18, "1.5 eV": 18, "2 eV": 18, "3 eV": 9.4, "5 eV": 6.7}, "colour_CIELAB": {"L*": 76, "a*": -1, "b*": 3, "C*": 3}, "sunlight_absorbed_by_an_opaque_piece_percent": 47, "daylight_through_a_10_nm_film_percent": 26, "width_of_hyperbolic_range_eV": 0.0, "absorption_of_a_small_sphere_in_water_um2_per_um3": {"400 to 700 nm": 18, "700 to 1350 nm": 6.7}, "mean_interband_ε2_from_800_to_2500_nm": 20}, "ground_state": {"method": "r²SCAN", "program": "dft", "energy_above_hull_meV_per_atom": 22, "magnetic_order": "antiferromagnetic"}, "notes_on_the_results": {"notes": ["The free electrons' plasma energy is 4.57 eV (4.8 across c and 4.1 along c). The plasmon is given for light polarised across c, where the crystal conducts best. That polarisation's ε₁ first rises through zero at 1.31 eV, but with an ε₂ of 16 that is too damped to count as a plasmon. The lowest zero that is sharp, or has little loss, is the plasmon at 20.26 eV.", "Up to 8 eV, the mean ε₂ of the transitions between bands has a local peak of 9.7 at 6.4 eV. For light polarised across c, the ε₂ of the transitions between bands is already over 1 at 0.3 eV, the lowest energy that is looked at, so no onset is given. A clear window, in which it stays under 1 just above the plasmon, is looked for only where the plasmon lies under 5 eV.", "At 633 nm, by axis, ε is 2.9 + 19i across c and −1.3 + 18i along c. Depending on the polarisation, it reflects 50% across c and 53% along c, a contrast of 3 points.", "Between 0.5 and 5 eV, a small sphere of it in water absorbs with its most prominent peak at 4.11 eV, where its cross-section for each volume is 44 μm² per μm³ and ε is 0.63 + 6.6i for the polarisation that absorbs most. The sphere's plasmon needs ε₁ near −3.5 and a small ε₂.", "From 0.76 eV to 1.30 eV, ε₁ is negative for one polarisation and positive for another, and that is the widest of several such stretches. But to count as hyperbolic it has to be larger in size than ε₂ in both, and no such range is 0.05 eV wide. Within that stretch it comes nearest at 0.88 eV, where ε is −16 + 25i across c and 6.8 + 24i along c.", "The remaining notes are on the crystal's structure and ground state.", "Another structure of this formula, one from Alexandria in space group P4/mmm too but with its atoms arranged differently, lies 14 meV per atom below the crystal."]}, "run_times": {"this_property": ["r²SCAN single point with independent-particle optics (8 atoms, 864 k-points, 95 bands, k·p interpolation between the k-points, spin-polarised): 4.3 min on 4 vCPUs (Intel Xeon)."]}}